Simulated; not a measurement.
{"formula": "Fe4PtAl5", "space_group": "P4/mmm", "property": "Bader charges", "method": {"name": "r²SCAN, with Bader's analysis of the density", "program": "our DFT code", "known_error": "In our tests on over 100 crystals, our DFT code's and VASP's mean charges of an element differed by 0.01 e in the median, and by about 0.3 e at most, in perchlorates, where our DFT code's match a calculation with all the electrons."}, "notes": ["Sites are numbered by element in the order of the structure's list, and are given only where an element's atoms differ by 0.05 e or more.", "A Bader charge is not an oxidation state: in a salt it's usually smaller, and in an alloy it also counts how the atoms share the space.", "Our own script averages the atoms' charges, and gives any maximum of the density on a bond between two like atoms of a non-metal or metalloid to those atoms.", "Electrons between the atoms, as in an electride, count as an atom's unless the density has a maximum there.", "The values leave out spin–orbit coupling.", "The remaining notes are on the crystal's structure and ground state.", "r²SCAN puts the magnetic metals Cr, Fe and Co too low in energy beside many of their compounds, so one that has been made can seem unstable, most of all where that element is among its competing phases.", "r²SCAN can give a metal moments that are too large, or that the real one lacks, and can choose the wrong order."], "values": {"mean_charges_e": {"Fe": -1.59, "Pt": -2.16, "Al": 1.71}, "charges_of_unlike_sites_e": {"Fe1": -1.74, "Fe2": -1.44, "Al1": 1.61, "Al2": 1.86, "Al3": 1.6}, "mean_basin_volumes_Å3": {"Fe": 17.8, "Pt": 23.5, "Al": 6.4}}, "structure": {"cell": {"a": 2.988, "c": 14.219}, "sites": [["Fe", "2g", 0, 0, 0.2097], ["Fe", "2g", 0, 0, 0.4059], ["Pt", "1a", 0, 0, 0], ["Al", "1d", 0.5, 0.5, 0.5], ["Al", "2h", 0.5, 0.5, 0.1126], ["Al", "2h", 0.5, 0.5, 0.3035]], "relaxed_in": "r²SCAN", "starting_structure": "a calculated one from the Alexandria database"}, "ground_state": {"method": "r²SCAN", "program": "our DFT code", "energy_above_hull_meV_per_atom": 91, "magnetic_order": "antiferromagnetic"}, "run_times": {"this_property": ["Our DFT code, r²SCAN single point with Bader charges (20 atoms, 392 k-points, spin-polarised): 44 s on 16 vCPUs (AMD EPYC)."]}}